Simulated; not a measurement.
{"formula": "BiTiBO5", "space_group": "C2/c", "property": "large polarons", "method": {"name": "r²SCAN, by Fröhlich's model and Feynman's solution of it, from the band masses, the Born charges and the vibrations at Γ", "program": "dft", "known_error": "In our tests on six simple semiconductors and halides, the electrons' coupling lay within 20% of the value that follows from measurements in five (listed by Devreese, arXiv:cond-mat/0004497) and was half of it in CuCl (whose measured phonon we took from memory), and holes, edges of d or f bands and compounds of Pb, Bi or Po weren't tested."}, "notes": ["The values leave out spin–orbit coupling."], "caution": "Some of these results are doubtful; see the notes after them.", "values": {"electron_frohlich_coupling": null, "electron_polaron_binding_meV": null, "electron_polaron_mass_m_e": null, "hole_frohlich_coupling": null, "hole_polaron_binding_meV": null, "hole_polaron_mass_m_e": null, "mean_longitudinal_polar_phonon_meV": null}, "structure": {"cell": {"a": 6.373, "b": 8.538, "c": 6.892, "beta": 112.89}, "sites": [["Bi", "4e", 0, 0.3402, 0.25], ["Ti", "4a", 0, 0, 0], ["B", "4e", 0, 0.6821, 0.25], ["O", "4e", 0, 0.0747, 0.25], ["O", "8f", 0.0947, 0.2174, 0.6239], ["O", "8f", 0.1766, 0.4235, 0.903]], "relaxed_in": "r²SCAN", "starting_structure": "a calculated one from the Alexandria database"}, "ground_state": {"method": "r²SCAN", "program": "dft", "energy_above_hull_meV_per_atom": 92, "magnetic_order": "none"}, "notes_on_the_results": {"notes": ["A vibration at Γ is imaginary, at 72i cm⁻¹, so the crystal would distort. That vibration's kinetic energy is 46% O, 29% Bi and 22% Ti. The model can't be solved with that vibration. ε∞, which doesn't depend on the vibrations, is 6.08.", "The remaining notes are on the crystal's structure and ground state.", "Without spin–orbit coupling, a wide gap in r²SCAN of an oxide of Bi is typically within about 10% of the measured edge of absorption."]}, "run_times": {"this_property": ["r²SCAN DFPT Γ-point phonons, permittivity and Born charges with their ground state (16 atoms, 100 k-points, further k-points of its own for the field's response): 49 s on 16 vCPUs (Intel Xeon).", "r²SCAN single point with band energies, 2 runs (16 atoms, 63 k-points): 10 s (bands at 105 k-points) and 16 s (bands at 189 k-points) on 16 vCPUs (Intel Xeon).", "r²SCAN single point with band energies, 2 runs (16 atoms, 63 k-points): 11 s (bands at 27 k-points) and 12 s (bands at 20 k-points) on 4 vCPUs (Intel Xeon).", "Together these used 22 vCPU-minutes."]}}